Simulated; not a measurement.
{"material": "amorphous Zr₅₄Ni₄₆", "nominal_atomic_percent": {"Ni": 46.0, "Zr": 54.0}, "how_its_cells_were_made": "The learned potential PET-MAD-S 1.6 cooled 6 melts of about 100 atoms (starting temperature 1700 to 2100 K) at 14 to 16 K/ps, with its pressure corrected to DFT's, to 45% of their starting temperature, and then to 300 K in a few ps. VASP, in r²SCAN at one k-point, without spin, then relaxed each glass's atoms and volume at 0 K. So fast a quench leaves more disorder than a real glass has, and the composition may really crystallise or unmix.", "cell": "Number 4 of 6. One cell's values scatter about the glass's.", "atoms_in_the_cell": {"Ni": 46, "Zr": 54}, "structure": {"method": "A learned potential's quench, relaxed in r²SCAN by VASP.", "cubic_cell_side_angstrom": 11.934, "positions_angstrom": {"Ni": [[10.92, 5.32, 1.99], [11.41, 3.78, 6.91], [0.2, 8.5, 11.54], [11.82, 3.58, 9.55], [6.92, 3.42, 2.17], [7.11, 8.52, 4.13], [7.08, 7.09, 0.7], [5.27, 10.83, 0.84], [0.61, 2.6, 4.83], [4.04, 0.67, 2.45], [3.84, 5.19, 4.75], [1.74, 4.55, 5.91], [9.3, 4.87, 10.1], [3.24, 2.79, 5.31], [4.67, 7.11, 11.93], [11.34, 1.03, 8.76], [3.57, 2.09, 9.23], [10.84, 7.81, 9.41], [7.67, 1.9, 6.47], [3.13, 6.84, 7.05], [2.22, 6.33, 11.83], [6.77, 8.86, 6.53], [9.41, 9.58, 4.3], [5.23, 8.35, 2.12], [8.19, 2.02, 3.9], [9.01, 4.02, 6.09], [8.87, 0.51, 9.7], [5.28, 3.78, 9.88], [2.91, 11.75, 0.51], [9.35, 11.91, 7.45], [10.83, 7.68, 5.26], [10.35, 9.36, 1.75], [0.45, 3.73, 0.58], [1.84, 10.42, 8.47], [1.65, 10.36, 10.91], [2.08, 10.96, 2.7], [8.74, 4.61, 3.51], [2.76, 8.71, 3.35], [7.05, 5.68, 10.66], [5.07, 10.64, 6.09], [0.03, 0.54, 3.53], [5.64, 6.26, 6.95], [8.83, 9.6, 9.73], [6.48, 0.16, 10.88], [8.78, 2.06, 1.36], [2.91, 3.98, 1.04]], "Zr": [[6.59, 3.98, 5.03], [1.28, 5.5, 8.19], [4.81, 7.59, 4.94], [1.62, 6.94, 4.84], [3.46, 6.34, 2.27], [11.91, 11.4, 6.64], [4.58, 1.73, 11.75], [4.69, 8.72, 8.01], [5.42, 1.24, 5.27], [8.02, 6.61, 5.71], [7.01, 10.8, 8.41], [7.69, 11.23, 5.23], [7.62, 2.6, 11.01], [4.78, 10.46, 3.55], [10.15, 5.88, 7.85], [10.15, 1.67, 5.54], [3.07, 9.13, 0.8], [6.22, 9.02, 11.11], [0.11, 11.0, 0.9], [9.51, 2.7, 8.45], [4.09, 4.01, 7.3], [7.56, 9.57, 2.01], [7.66, 7.43, 8.83], [0.49, 7.37, 1.85], [2.09, 8.1, 9.85], [1.45, 4.36, 3.16], [8.8, 4.86, 0.76], [2.32, 0.57, 4.67], [6.17, 1.66, 8.59], [7.19, 4.52, 8.14], [10.71, 2.82, 2.67], [11.62, 5.75, 11.08], [10.98, 5.19, 4.82], [9.66, 11.81, 2.82], [4.14, 11.0, 10.16], [1.53, 0.94, 10.38], [10.69, 2.03, 11.45], [2.64, 9.7, 5.93], [6.53, 6.09, 2.86], [5.38, 4.69, 0.33], [0.11, 9.78, 3.94], [9.45, 9.24, 6.98], [0.34, 8.36, 7.33], [1.33, 2.31, 7.48], [4.44, 3.21, 2.95], [11.22, 10.48, 9.62], [9.48, 7.29, 2.96], [1.67, 1.67, 1.67], [6.66, 0.77, 2.13], [9.39, 7.94, 11.67], [4.58, 6.19, 9.52], [3.57, 0.25, 7.53], [8.69, 11.31, 11.82], [2.48, 4.02, 10.5]]}}, "density": {"method": "The volume that VASP's r²SCAN gave after the learned potential's quench.", "known_error": "Against 31 measured amorphous metals it was 3% high on average, and its root-mean-square error in a change was 9%.", "g_per_cm3": 7.45}, "resistivity": {"method": "Calculated by the Kubo–Greenwood formula, in r²SCAN without spin, by our plane-wave PAW DFT code, at 500 eV on a shifted 3×3×3 mesh. The formula's delta function is broadened to a half-width of 0.1 eV at 1/e of its height. The conductivity is averaged over the axes. The structure is VASP's relaxed one, with no thermal motion, so the temperature enters only by the Fermi function. Spin–orbit coupling, localisation beyond the cell, and a real sample's impurities, voids and surfaces are left out.", "known_error": "It narrowly missed our bar on 93 measured amorphous metals with under 40% of Mn, Fe and Co. It was about 10% low on average, and the root-mean-square error of the logarithm was 26% (32% among films), against 53% for one constant. By a split made afterwards, the 71 that are based on transition metals give 21% against 28%, with 83% of clearly different pairs in the right order, where our bar is 85%. All ten that measure over 300 µΩ cm came out at 0.4 to 0.7 of that. Only one of the 93 held nitrogen, and none was a boride or phosphide of an early transition metal.", "cautions": ["Some of these results are doubtful; see the notes after them."], "at_300_k_microohm_cm": 182.0, "at_other_broadenings_microohm_cm": {"0.05 eV": 190.0, "0.2 eV": 169.0, "0.4 eV": 161.0}, "notes_on_the_results": {"cautions": ["In this cell, the program found no broadening at which the conductivity is level at 300 K.", "Among the checked alloys that were calculated at 100 to 200 µΩ cm, one constant did as well as this method (22%), so a small difference from another such alloy may not be real."]}}, "density_of_states": {"method": "Our sums over the same levels, in r²SCAN without spin, by our plane-wave PAW DFT code, each broadened by exp(−x²/s²) with s = 0.15 eV, and counting both spins.", "known_error": "It wasn't checked against measurements. A measured Sommerfeld coefficient is larger than the bare one, by the electrons' coupling to vibrations and spins.", "at_the_fermi_level_per_ev_and_atom": 0.84}, "run_times": ["r²SCAN ground state and Kubo–Greenwood sums in our DFT code (100 atoms): 352 s on 16 vCPUs (AMD EPYC)."]}